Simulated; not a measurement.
{"formula": "FeSb2O4", "space_group": "P4_2/mbc", "property": "the optical frequencies, with the atoms that move in each", "method": {"name": "lattice dynamics at Γ, starting from the crystal as relaxed in r²SCAN0", "program": "our DFT code", "as_run": ["Our DFT code calculated the vibrations at Γ from displacements in r²SCAN0, for the relaxed crystal, in its magnetic order. The force constants come from a coarser k-mesh than usual, on which soft polar vibrations come out too soft."], "in_general": "The harmonic frequencies at the zone centre of the primitive cell are calculated in the ground state's own method and magnetic order, for a metal or an insulator. They leave out the longitudinal shift, anharmonicity and the rest of the zone, so they can't show that a crystal is stable. Against 15 or more crystals' measurements, r²SCAN's and HSE06's highest frequency was typically 2 or 3% off, more if soft. Our DFT code gives the force constants, or VASP the forces on displaced atoms, from which our own scripts take them. The scripts impose the crystal's symmetry and the acoustic sum rule, and find the modes."}, "notes": ["Our DFT code calculated the vibrations at Γ from displacements in r²SCAN0, for the relaxed crystal, in its magnetic order. The force constants come from a coarser k-mesh than usual, on which soft polar vibrations come out too soft."], "caution": "Some of these results are doubtful; see the notes after them.", "structure": {"cell": {"a": 8.645, "c": 5.859}, "sites": [["Fe", "4d", 0, 0.5, 0.25], ["Sb", "8h", 0.1665, 0.1766, 0], ["O", "8g", 0.18, 0.68, 0.25], ["O", "8h", 0.1393, 0.3974, 0]], "relaxed_in": "r²SCAN0", "starting_structure": "a measured one from the Crystallography Open Database"}, "values": {"lowest_optical_vibration_at_Γ_in_cm⁻¹": null, "highest_vibration_at_Γ_without_the_longitudinal_shift_in_cm⁻¹": null}, "notes_on_the_results": {"notes": ["This tool's values are printed only as calculated, and are too unsure to count as results. It has a soft vibration that may be polar, which may need a finer k-mesh than is used for a cell of this size.", "Optical vibrations at Γ in cm⁻¹, each with the element that has the largest share of its kinetic energy: 94i (×2, 94% O), 51 (×2, 90% Sb), 57 (80% Sb), 61 (78% Sb), 80 (83% Sb), 83 (×2, 79% Sb), 88 (×2, 54% Sb), 92 (82% Sb), 97 (45% O), 111 (48% O), 115 (87% Sb), 126 (84% Sb), 127 (92% Sb), 140 (×2, 48% Fe), 140 (×2, 60% Sb), 149 (×2, 41% O), 152 (64% O), 168 (70% Sb), 181 (82% Sb), 181 (67% O), 191 (85% Sb), 191 (×2, 69% O), 198 (66% O), 204 (91% Sb), 205 (×2, 74% Fe), 221 (60% Fe), 231 (×2, 49% Fe), 240 (×2, 50% Fe), 258 (×2, 55% O), 267 (80% O), 299 (54% Fe), 317 (73% O), 320 (78% O), 322 (79% O), 339 (×2, 85% O), 358 (×2, 49% O), 359 (65% O), 373 (83% O), 397 (87% O), 407 (84% O), 424 (×2, 88% O), 457 (100% O), 488 (×2, 87% O), 488 (89% O), 489 (×2, 96% O), 500 (91% O), 533 (98% O), 548 (92% O), 592 (×2, 92% O), 597 (×2, 92% O), 601 (93% O), 601 (93% O), 629 (92% O), 651 (94% O), 661 (×2, 92% O), 708 (95% O), 732 (94% O), 737 (×2, 94% O), 747 (92% O), 777 (93% O). In a polar crystal these are the transverse frequencies.", "An imaginary frequency means that in r²SCAN0 the crystal would distort along that vibration. Moving the atoms along the vibration at 94i cm⁻¹ would lower the space group to C2/c or P2_1/c, or further, depending on how its components are combined.", "By site, the lowest vibration's kinetic energy is 64% O2 and 30% O1.", "With an imaginary vibration, no element's frequency in step with its copies is given, nor the root mean square of all."]}, "run_times": {"this_calculation": ["Our DFT code, r²SCAN0 finite-difference Γ-point phonons with their ground state (28 atoms, 8 k-points, spin-polarised): 3.2 h on 32 vCPUs (Intel Xeon)."]}}